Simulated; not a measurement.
{"title": "HF splitting its H–F bond over AlF₂ and N, with a second HF as the proton's relay, on AlN(0001), with three F for every four top Al atoms", "sort": "a cation's further halogenation", "process": "chemical etching, by neutral molecules or atoms in a vacuum, with no ions, light or solvent", "equation": "*AlF₂ + *N + HF(g) + HF(g) → *AlF₂–F + *N–H + HF(g), where F115 is shared with Al96", "notation": "A star marks an atom that is bound to the rest of the solid, a dot a dangling bond, and (g) one molecule or atom in the gas. A cation is written with every halogen that touches it, shared ones included, and without its other anions, so that isn't its valence.", "surface": "AlN(0001), with three F for every four top Al atoms.", "molecules": ["HF, hydrogen fluoride"], "series": [{"series": "A molecule parts over two of the surface's atoms (the etchant: HF; the surface: AlN(0001), with three F for every four top Al atoms; the site: 1; the cation's halogens: F₂; the atoms to which its halves are drawn: Al and N)", "what_changes": "the proton's relay", "here": "HF"}, {"series": "A molecule parts over two of the surface's atoms (the etchant: HF; the proton's relay: HF; the cation's halogens: F₂; the atoms to which its halves are drawn: a cation and N)", "what_changes": "the surface and its site", "here": "AlN(0001), with three F for every four top Al atoms; site 1, Al and N"}], "method": {"slab": "The slab was cut from the bulk crystal, with 4 bilayers, and H on three in four of the back's N atoms, which fills its bands. The lowest 2 bilayers and those H are held. The top's arrangement is the lowest in DFT of several that annealing with the learned potential PET-MAD-S proposed. For this record DFT relaxed all but the 57 held atoms of the slab's 114 (Al₄₈N₄₈H₉F₉), in a periodic cell of 10.75 by 10.75 Å at 120° (1.00 nm²) that is 22.5 Å high. The cell's sides and the held atoms' places were set beforehand, with our DFT code, another plane-wave PAW code.", "dft": "Plane-wave PAW DFT in VASP 6.6.1, with a cutoff of 500 eV, the Γ point alone, Gaussian smearing of 0.01 eV and a dipole correction. Each gas is one molecule in a box, at the same cutoff. The PAW datasets are VASP's Al, F_GW_new, H_GW and N_GW_new, whose projectors are applied in real space on slabs. Structures were converged on r²SCAN+rVV10's own forces, to 0.03 eV/Å unless a doubt says otherwise, by our optimiser, in which a learned potential only chooses the next point. Each energy is then a single point from a fresh start, with its total moment held at a whole number. Where a closed shell on a slab had orbitals that polarise easily, or a narrow gap, a start with opposed moments was tried too, and a triplet if that won, if the gap was narrow or, in r²SCAN+rVV10, if one atom had filled and empty levels close together. A molecule with a small gap was tried at other total moments. Other methods began from r²SCAN+rVV10's moments, and on a slab kept an open shell's total. The lowest state is given, and that search can miss a lower one. The values in HSE06-D3(BJ), rev-vdW-DF2 and RPBE are such single points on r²SCAN+rVV10's structures, and not those methods' own minima or saddles. RPBE has no dispersion term, so can put a state that dispersion binds, as it does a large adsorbed molecule, far too high. Short launches in RPBE start each run, seed its spins, and print the charges of r²SCAN+rVV10's orbitals, which they then hold still. Their energies and forces, of which VASP can warn, aren't used. HSE06's exact exchange is on VASP's coarser grid (PRECFOCK = Fast), which by an estimate puts about 1% of such cases off by 0.02 to 0.05 eV, or over 10% of a small value.", "search": "Paths were searched with the potential PET-MAD (PET-MAD-S 1.6, learned from r²SCAN without spin), with D3(BJ) added. From 3 choices of reacting atoms it relaxed 240 poses with the bonds half made, tried to climb from 48 of them to saddles, and drove the bonds from 78 other starts, and found 0 paths. A path, or another reaction altogether, may exist. Beside those counts, a second search from 38 new starts, with another learned potential, offered DFT no further path. The lowest product was also sought by a second search, from new starts.", "zero_point_terms": "They are harmonic, from the vibrations of 13 atoms at and around the reacting bonds, with all the others held. DFT's are from central differences of 0.03 Å, which soften the turning of an X–H, so that a free H₂'s or HF's reads up to about 200i cm⁻¹. "}, "known_errors": ["This sort of step hasn't been checked against measurements. Where 17 saddles from the same search were set against experiments, mostly for small molecules on silicon and metals, r²SCAN+rVV10's energy from the gas was off by 0.38 eV on average (70% of their mean size), and too low in 16. These checks, and any counts of repeated searches, are from calculations in our DFT code, another code. The quickest 26 of 28 steps that were searched afresh in both codes had the same sort of outcome, though in one a search found only a part of the path. Their r²SCAN+rVV10 barriers and other energies differed by a mean 0.018 eV (under 2%), and by at most 0.05 eV but for two reaction energies (0.13 and 0.28 eV), whose searches probably found different products. The other 2 weren't compared.", "In a random 44 steps with a whole barrier, a harder search from another seed moved that by a mean 0.04 eV (3%), and lowered no highest saddle by over 0.05 eV, but in two it found only a barrier 0.3 or 0.5 eV (5 or 48%) higher. Of eight with a partial or stray path, it lowered one by 1.05 eV (75% of those barriers' mean). Of 11 with no barrier, it gave a saddle in one. ", "Energies are electronic ones, extrapolated to no smearing, with no zero-point, thermal or entropy terms and no spin–orbit coupling. They hold for this slab and coverage, and the slab's size wasn't varied for this case."], "doubts": ["Some of these results are doubtful; see the notes after them."], "reacting_bonds": {"mechanism_searched": "The molecule's F goes to Al. Its H goes to N. The proton goes by way of a second HF, which takes it and gives up one of its own.", "where_the_product's_search_began": "over two bonded atoms", "bonds_to_form": ["Al87–F115", "F117–H116", "N74–H118"], "bonds_to_break": ["F115–H116", "F117–H118"], "bonds_free_to_break_or_stay": ["Al87–N74"]}, "outcome": "No path for this step was found, so the barrier is unknown. The search ended thus: “The search with the potential found no path.” The product is the lowest that a separate search with the potential found, relaxed by DFT.", "values": [{"quantity": "barrier", "definition": "No path was found.", "eV": null}, {"quantity": "reaction energy, with further reactions", "definition": "The energy of the products apart less that of the reactants apart. It's negative where the step releases energy. It isn't that of the equation as written, since other bonds have changed too (in the surface after the step, Al87–F106 and Al87–F107 parted).", "eV": {"r²SCAN+rVV10": -1.56, "HSE06-D3(BJ)": -1.32, "rev-vdW-DF2": -1.23, "RPBE": -0.64}, "agreement": "The slab's 3 methods with dispersion agree on the sign, and span 0.33 eV, or 21% of r²SCAN+rVV10's value. RPBE, without dispersion, has the same sign as r²SCAN+rVV10.", "zero_point_term_to_add_eV": {"r²SCAN+rVV10": 0.14}}], "states": {"about": "All of these are r²SCAN+rVV10's, unless a key names another method. An atom's number is its place in the cell, and a bonded neighbour is any atom within about 1.3 times the sum of the covalent radii, which at a saddle can be a mere contact. Stiff vibrations are the harmonic ones above 1300 cm⁻¹, of the atoms around the reacting bonds alone. A slab's gap and edges are those of the whole thin slab at its k-points, surface states and underside included, so they aren't the material's own. Where a molecule has no bound empty level, its LUMO is a state of its box. The dipole is the whole cell's, and is positive where its positive end is on top. Bader's charges are from VASP's smooth valence density, in basins that critic2 found, and in tests lay up to 0.23 e from those of our DFT code (about 6% of Si's, and 10% of H's). ", "in_order": [{"state": "the surface before the step", "is": "a minimum", "lengths_Å": {"Al87–N74": 1.87}, "bonded_neighbours_Å": {"N74": "Al62 1.82, Al86 1.86, Al90 1.86, Al87 1.87", "Al87": "N74 1.87, N83 1.95, N75 1.95, F106 2.11, F107 2.12"}, "bader_charges_e": {"N74": -2.37, "Al87": 2.44}, "gap_eV": {"r²SCAN+rVV10": 3.47, "HSE06-D3(BJ)": 3.95}, "band_edges_from_the_vacuum_eV": {"r²SCAN+rVV10": {"highest_filled": -8.38, "lowest_empty": -4.91}, "HSE06-D3(BJ)": {"highest_filled": -9.03, "lowest_empty": -5.08}}, "dipole_e_Å": -2.26}, {"state": "the first arriving gas", "is": "a molecule of HF", "lengths_Å": {"F115–H116": 0.92}, "stiff_vibrations_per_cm": [4055], "bonded_neighbours_Å": {"F115": "H116 0.92", "H116": "F115 0.92"}, "bader_charges_e": {"F115": -0.77, "H116": 0.77}, "homo_lumo_gap_eV": {"r²SCAN+rVV10": 9.72, "HSE06-D3(BJ)": 10.73}}, {"state": "the second arriving gas", "is": "a molecule of HF", "lengths_Å": {"F117–H118": 0.92}, "stiff_vibrations_per_cm": [4055], "bonded_neighbours_Å": {"F117": "H118 0.92", "H118": "F117 0.92"}, "bader_charges_e": {"F117": -0.77, "H118": 0.77}, "homo_lumo_gap_eV": {"r²SCAN+rVV10": 9.72, "HSE06-D3(BJ)": 10.73}}, {"state": "the surface after the step", "is": "a minimum", "lengths_Å": {"Al87–F115": 1.81, "N74–H118": 1.01, "Al87–N74": 1.91}, "stiff_vibrations_per_cm": [3531], "bonded_neighbours_Å": {"N74": "H118 1.01, Al87 1.91, Al86 1.93, Al62 1.94", "Al87": "F115 1.81, N83 1.83, N75 1.87, N74 1.91", "F115": "Al87 1.81, Al96 2.16", "H118": "N74 1.01"}, "bader_charges_e": {"N74": -2.01, "Al87": 2.45, "F115": -0.89, "H118": 0.4}, "gap_eV": {"r²SCAN+rVV10": 3.4, "HSE06-D3(BJ)": 3.9}, "band_edges_from_the_vacuum_eV": {"r²SCAN+rVV10": {"highest_filled": -7.91, "lowest_empty": -4.51}, "HSE06-D3(BJ)": {"highest_filled": -8.58, "lowest_empty": -4.68}}, "dipole_e_Å": -2.04, "other_bonds_since_the_reactants": "Al85–F113, Al85–F114, Al86–F109, Al88–F114, Al90–F112, Al91–F110, Al95–F106 and Al96–F115 formed, and N74–Al90, Al86–F106, Al87–F106, Al87–F107, Al88–F108, Al89–F109, Al94–F112, Al95–F113 and 1 more parted"}, {"state": "the leaving gas", "is": "a molecule of HF", "lengths_Å": {"F117–H116": 0.92}, "stiff_vibrations_per_cm": [4051], "bonded_neighbours_Å": {"H116": "F117 0.92", "F117": "H116 0.92"}, "bader_charges_e": {"H116": 0.79, "F117": -0.79}, "homo_lumo_gap_eV": {"r²SCAN+rVV10": 9.72, "HSE06-D3(BJ)": 10.73}}]}, "structures": {"about": "Positions in Å of the reacting groups and the atoms that hold them, with the vacuum along +z. The minima and saddles are r²SCAN+rVV10's. The slab is periodic in its plane, so two bonded atoms may be printed a cell apart.", "the surface before the step": "Al62 3.62 0.00 12.47; N74 3.71 0.00 14.29; N75 0.96 1.53 14.57; N83 0.96 -1.53 14.56; Al86 4.40 -1.58 14.99; Al87 2.03 0.00 15.12; Al90 4.40 1.58 14.99; Al96 -0.88 1.57 15.14; F106 3.13 -1.35 16.31; F107 3.14 1.36 16.31", "the surface after the step": "Al62 3.59 -0.04 12.60; N74 3.48 -0.33 14.52; N75 1.06 1.52 14.31; N83 0.86 -1.57 14.30; Al86 4.44 -1.90 15.11; Al87 1.66 -0.10 15.03; Al90 4.76 2.31 15.57; Al96 -0.65 1.53 15.06; F106 2.45 -2.10 16.37; F107 4.12 1.21 16.65; F115 0.43 0.16 16.33; H118 3.98 0.39 15.03"}, "notes_on_the_results": {"doubts": ["The slab is undoped, so the field of the crystal's spontaneous polarisation isn't screened by carriers. Its lowest empty level lies at its back, which narrows its gap and can take an adsorbate's electron. In the pattern that was calculated for this cell, two F in three lean into uneven bridges.", "By the surface after the step, Al85–F113 formed, and Al87–F106 and Al87–F107 parted too. The equation doesn't show that, and the energies include it."]}, "run_times": ["search for the step's paths with the learned potential PET-MAD and D3(BJ), 2 runs (118 atoms): 8,119 to 19,270 s each on 16 vCPUs (AMD EPYC, Intel Xeon).", "starts for a second search with the learned potential PET-MAD and D3(BJ), 2 runs (118 atoms): 330 to 374 s each on 8 vCPUs (AMD EPYC, Intel Xeon).", "searches for saddles and their ends with a learned potential, and not DFT, 2 runs (118 atoms): 200 to 224 s each on one shared H100.", "search for the lowest product with the learned potential PET-MAD and D3(BJ), 2 runs (116 to 118 atoms): 371 to 501 s each on 16 vCPUs (AMD EPYC).", "r²SCAN+rVV10 relaxation in VASP, with the learned potential PET-MAD choosing the steps, 2 runs (114 to 116 atoms): 217 to 338 s each on 32 vCPUs (AMD EPYC).", "r²SCAN+rVV10 single point in VASP, after a rough start in RPBE, 2 runs (114 to 116 atoms): 208 to 215 s each on 32 vCPUs (AMD EPYC).", "r²SCAN+rVV10 relaxation of a molecule in VASP, with the learned potential PET-MAD choosing the steps, 2 runs (2 atoms): 112 to 125 s each on 8 vCPUs (AMD EPYC, Intel Xeon).", "r²SCAN+rVV10 single point of a molecule in VASP, after a rough start in RPBE, 2 runs (2 atoms): 83 to 94 s each on 8 vCPUs (AMD EPYC, Intel Xeon).", "first guesses at the step's saddles with the learned potential PET-MAD and D3(BJ) (116 atoms): 296 s on 16 vCPUs (AMD EPYC).", "relaxations with a learned potential, and not DFT (116 atoms): 69 s on one shared H100.", "checks of the proposed structures with the learned potential PET-MAD and D3(BJ) (116 atoms): 25 s on 8 vCPUs (AMD EPYC).", "rev-vdW-DF2 single point of a molecule in VASP, after a rough start in RPBE, 2 runs (2 atoms): 34 to 44 s each on 8 vCPUs (AMD EPYC, Intel Xeon).", "RPBE single point of a molecule in VASP, after a rough start in RPBE, 2 runs (2 atoms): 20 to 21 s each on 8 vCPUs (AMD EPYC, Intel Xeon).", "HSE06-D3(BJ) single point of a molecule in VASP, after a rough start in RPBE, 2 runs (2 atoms): 25 to 30 s each on 8 vCPUs (AMD EPYC).", "rev-vdW-DF2 single point in VASP, after a rough start in RPBE, 2 runs (114 to 116 atoms): 130 to 153 s each on 16 vCPUs (AMD EPYC).", "RPBE single point in VASP, after a rough start in RPBE, 2 runs (114 to 116 atoms): 116 to 124 s each on 16 vCPUs (AMD EPYC).", "HSE06-D3(BJ) single point in VASP, after a rough start in RPBE, 2 runs (114 to 116 atoms): 280 to 361 s each on 32 vCPUs (AMD EPYC, Intel Xeon).", "r²SCAN+rVV10 force constants by finite differences in VASP, 2 runs (114 to 116 atoms): 2,385 to 4,096 s each on 32 vCPUs (AMD EPYC).", "r²SCAN+rVV10 force constants by finite differences in VASP, 2 runs (2 atoms): 263 s each on 8 vCPUs (AMD EPYC, Intel Xeon)."]}